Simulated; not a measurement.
{"material": "amorphous In₅₈Sn₃₃Ga₉ oxide", "nominal_atomic_percent": {"Ga": 3.38, "In": 21.76, "O": 62.48, "Sn": 12.38}, "how_its_cells_were_made": "The learned potential PET-MAD-S 1.6 cooled 6 melts of about 100 atoms (starting temperature 3600 to 4300 K) at 79 to 94 K/ps, with its pressure corrected to DFT's, to 45% of their starting temperature, and then to 300 K in a few ps. VASP, in r²SCAN+rVV10 without spin, then relaxed each glass's atoms and volume at 0 K. Springs kept the hot anions from pairing. So fast a quench leaves more disorder than a real glass has, and the composition may really crystallise or unmix.", "cell": "Number 6 of 6. One cell's values scatter about the glass's.", "atoms_in_the_cell": {"Ga": 3, "In": 21, "O": 60, "Sn": 12}, "structure": {"method": "A learned potential's quench, last relaxed in r²SCAN+rVV10 by our DFT code.", "cubic_cell_side_angstrom": 10.8, "positions_angstrom": {"Ga": [[8.32, 3.86, 1.34], [2.65, 5.11, 10.48], [3.54, 9.22, 3.78]], "In": [[7.35, 2.86, 7.19], [1.89, 0.76, 8.67], [2.47, 1.95, 0.86], [7.4, 8.16, 6.35], [5.99, 7.47, 3.24], [9.37, 0.34, 6.32], [4.0, 2.77, 5.6], [6.48, 5.21, 5.26], [10.4, 3.58, 9.59], [10.02, 9.17, 8.75], [10.24, 6.41, 6.46], [5.03, 7.5, 0.18], [3.77, 4.96, 2.79], [5.14, 10.38, 0.98], [2.68, 7.97, 8.64], [4.9, 10.68, 8.13], [5.16, 5.47, 8.11], [1.73, 9.13, 0.92], [9.64, 9.1, 3.63], [0.35, 6.0, 3.29], [1.51, 9.32, 6.05]], "O": [[4.88, 1.01, 6.1], [5.88, 0.53, 3.03], [0.01, 10.38, 4.9], [2.17, 5.31, 3.98], [2.9, 9.82, 7.71], [3.99, 6.94, 7.3], [1.12, 7.03, 1.59], [6.41, 1.51, 8.81], [9.33, 8.08, 7.13], [8.15, 4.14, 5.65], [2.13, 0.1, 10.64], [0.46, 2.25, 0.29], [5.47, 3.9, 6.61], [0.78, 8.25, 9.93], [8.46, 10.45, 8.11], [8.99, 5.08, 0.03], [4.7, 6.09, 4.59], [7.73, 3.03, 2.98], [10.47, 1.94, 3.18], [5.03, 6.28, 1.86], [0.38, 10.5, 7.57], [3.84, 1.59, 8.91], [0.68, 10.41, 2.25], [2.73, 1.76, 2.84], [6.07, 9.62, 6.82], [7.03, 10.54, 10.74], [9.66, 4.61, 2.69], [7.61, 1.41, 5.67], [8.08, 9.7, 5.0], [4.58, 9.34, 9.97], [8.67, 2.14, 0.52], [1.11, 2.75, 8.32], [8.74, 10.46, 2.27], [7.04, 6.26, 7.2], [3.59, 9.18, 1.92], [4.72, 1.67, 0.76], [9.04, 2.38, 8.51], [9.68, 10.45, 10.56], [2.71, 4.45, 6.52], [4.02, 4.33, 9.47], [8.87, 7.66, 9.95], [5.29, 9.1, 4.28], [10.17, 2.26, 5.84], [0.83, 5.23, 10.16], [6.44, 8.56, 1.48], [10.78, 4.74, 5.31], [9.67, 5.26, 8.2], [9.42, 7.83, 1.71], [4.94, 3.48, 3.76], [2.51, 7.96, 4.64], [3.17, 6.86, 10.3], [6.39, 3.6, 0.83], [6.79, 4.1, 8.91], [7.46, 6.92, 4.53], [2.69, 10.5, 4.71], [2.03, 2.05, 5.49], [2.91, 4.04, 1.12], [10.43, 7.43, 4.55], [1.38, 7.27, 6.96], [6.22, 6.58, 9.65]], "Sn": [[2.93, 6.3, 5.67], [1.33, 0.91, 3.91], [0.96, 3.38, 6.45], [5.3, 2.84, 9.9], [10.11, 0.96, 1.41], [8.2, 0.94, 9.62], [7.96, 5.85, 9.08], [6.26, 10.77, 5.07], [5.9, 2.39, 2.4], [9.33, 3.3, 4.28], [10.48, 6.73, 0.2], [8.25, 9.16, 0.76]]}}, "density": {"method": "The volume that VASP's r²SCAN+rVV10 gave after the learned potential's quench.", "known_error": "It was 4% from the measured density (root mean square) in 45 oxide glasses and dense films.", "g_per_cm3": 6.6}, "thermal_conductivity": {"method": "Calculated by the harmonic theory of Allen and Feldman, in r²SCAN+rVV10 without spin, by our plane-wave PAW DFT code. That relaxed the cell's atoms again at its volume, to 0.003 eV/Å, and found its force constants by perturbation theory, at 500 eV and Γ. They were interpolated to 4×4×4 wavevectors, with the long-ranged forces of the Born charges. A mode's diffusivity sums its couplings to the others by the heat flux, and we gave that sum's delta function a Gaussian's standard deviation of 1.1 meV, which is four spacings of the lower half of the modes. The modes have Bose–Einstein statistics, and the structure is frozen at every temperature. Anharmonicity, the long free paths of sound waves, any electrons' heat and a film's interfaces are left out.", "known_error": "It usually reads low, and it failed its check on films. For about 55 bulk oxide glasses at room temperature, it gave a median 0.8 of the measured value, and 0.65 to 1.1 for eight in ten. About a quarter of those were measured as diffusivities, which we multiplied by our own heat capacities. For 19 oxide and nitride films the median was 0.8 too, but that range was 0.5 to 1.6, and it predicted the changes between one laboratory's films no better than assuming none. In–Zn and In–Ga–Zn oxides read 0.45 to 0.75, and no oxide of Hf or Zr could be checked. Other temperatures are nearly unchecked, and the cold values can be much lower still, as Si₃N₄'s was at 100 K.", "cautions": ["Some of these results are doubtful; see the notes after them."], "at_300_k_w_per_m_k": 0.801, "along_x_y_and_z_at_300_k_w_per_m_k": [0.796, 0.789, 0.817], "by_temperature_w_per_m_k": {"100 K": 0.449, "150 K": 0.588, "200 K": 0.685, "250 K": 0.753, "300 K": 0.801, "400 K": 0.858, "500 K": 0.889, "600 K": 0.908}, "notes_on_the_results": {"cautions": ["In this cell, the Bragg reflections are near or over our limit for a glass, so there may be some crystalline order."]}}, "dielectric_response": {"method": "Perturbation theory in r²SCAN+rVV10 by our DFT code, on a shifted 2×2×2 mesh, with the ions' part from the harmonic modes at Γ. One soft mode can dominate that part in a cell.", "known_error": "These weren't themselves checked against measurements. In 356 oxide cells both constants were a median 2% above those of a method in VASP, whose static constant erred by about 25% against measured oxides. That one was 1.6 to 1.8 times too high for five of nine films with much La or Zr, and only 0.4 to 0.6 of the four highest measured constants, those of Nb₂O₅, SrTa₂O₆, LaLuO₃ and a bismuth borate.", "electronic_dielectric_constant": 4.34, "static_dielectric_constant": 14.6, "mean_born_charges_e": {"Ga": 2.99, "In": 3.29, "O": -2.11, "Sn": 4.02}}, "run_times": ["r²SCAN+rVV10 relaxation, perturbation theory with a field and Allen–Feldman sums in our DFT code (96 atoms): 521 s on 16 vCPUs (AMD EPYC)."]}